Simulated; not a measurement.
{"formula": "Mg5NiO6", "space_group": "C2/m", "property": "infrared spectrum", "method": {"name": "r²SCAN+U (U = 2.4 eV on Ni), from the harmonic vibrations at Γ and the Born charges, with those charges from Berry phases, and with the electronic permittivity in HSE06", "program": "dft", "known_error": "In our tests of r²SCAN on 200 measured infrared and Raman lines of 41 crystals, half of the frequencies were within 1.6% and nine in ten within 7%, soft ones worst, but no intensity was compared with a measurement; none of those tests was on a magnet."}, "notes": ["By symmetry, the optical modes are 7Ag + 8Bg, seen in Raman spectra alone; and 7Au + 11Bu, seen in infrared spectra alone.", "Only a few kinds of bond are examined in naming a mode's motion, so it may also stretch others.", "The lines are at their harmonic, transverse frequencies. Stability away from Γ wasn't calculated. Intensities are areas, averaged over directions and for a mole of the formula as it's written. A relative one has the largest as 100, and is null where symmetry forbids the line. Brackets give the direction of the field that is absorbed. Only the main shares of the kinetic energy are given.", "The remaining notes are on the crystal's structure and ground state.", "In our tests on oxides of divalent Mn or Ni, the gap in r²SCAN with a U was mostly too narrow, by up to 1.8 eV.", "r²SCAN+U can choose the wrong magnetic order, or give one to a crystal that really has none."], "caution": "Some of these results are doubtful; see the notes after them.", "structure": {"cell": {"a": 5.143, "b": 8.908, "c": 5.142, "beta": 109.47}, "sites": [["Mg", "2a", 0, 0, 0], ["Mg", "4g", 0, 0.3349, 0], ["Mg", "4h", 0, 0.1669, 0.5], ["Ni", "2d", 0, 0.5, 0.5], ["O", "4i", 0.2484, 0, 0.7515], ["O", "8j", 0.2485, 0.1676, 0.2486]], "relaxed_in": "r²SCAN+U (U = 2.4 eV on Ni)", "starting_structure": "a calculated one from the Alexandria database"}, "values": {"infrared_active_lines": 18, "strongest_line_cm-1": 406, "its_intensity_km_per_mol": 1670, "total_intensity_km_per_mol": 7037, "highest_polar_longitudinal_frequency_cm-1": 703, "lines": [{"frequency_cm-1": 237, "symmetry": "Bu (⊥ b)", "relative_intensity": 0, "raman_active": false, "kinetic_energy": "Ni 67%, Mg 29%"}, {"frequency_cm-1": 243, "symmetry": "Au (∥ b)", "relative_intensity": 0, "raman_active": false, "kinetic_energy": "Ni 61%, Mg 35%"}, {"frequency_cm-1": 244, "symmetry": "Bu (⊥ b)", "relative_intensity": 0, "raman_active": false, "kinetic_energy": "Ni 66%, Mg 30%"}, {"frequency_cm-1": 281, "symmetry": "Bu (⊥ b)", "relative_intensity": 0, "raman_active": false, "kinetic_energy": "Mg 95%"}, {"frequency_cm-1": 293, "symmetry": "Bg", "relative_intensity": null, "raman_active": true, "kinetic_energy": "Mg 96%"}, {"frequency_cm-1": 306, "symmetry": "Au (∥ b)", "relative_intensity": 0, "raman_active": false, "kinetic_energy": "Mg 85%"}, {"frequency_cm-1": 310, "symmetry": "Bg", "relative_intensity": null, "raman_active": true, "kinetic_energy": "Mg 98%"}, {"frequency_cm-1": 344, "symmetry": "Bu (⊥ b)", "relative_intensity": 0, "raman_active": false, "kinetic_energy": "Mg 88%"}, {"frequency_cm-1": 353, "symmetry": "Ag", "relative_intensity": null, "raman_active": true, "kinetic_energy": "Mg 93%"}, {"frequency_cm-1": 367, "symmetry": "Bg", "relative_intensity": null, "raman_active": true, "kinetic_energy": "O 96%"}, {"frequency_cm-1": 367, "symmetry": "Ag", "relative_intensity": null, "raman_active": true, "kinetic_energy": "O 97%"}, {"frequency_cm-1": 380, "symmetry": "Bg", "relative_intensity": null, "raman_active": true, "kinetic_energy": "Mg 94%"}, {"frequency_cm-1": 394, "symmetry": "Bu (⊥ b)", "relative_intensity": 56, "raman_active": false, "kinetic_energy": "O 80%, Mg 16%"}, {"frequency_cm-1": 397, "symmetry": "Au (∥ b)", "relative_intensity": 43, "raman_active": false, "kinetic_energy": "Mg 68%, O 27%"}, {"frequency_cm-1": 402, "symmetry": "Bu (⊥ b)", "relative_intensity": 49, "raman_active": false, "kinetic_energy": "Mg 58%, O 39%", "motion": "stretches Mg–O"}, {"frequency_cm-1": 406, "symmetry": "Bu (⊥ b)", "relative_intensity": 100, "raman_active": false, "kinetic_energy": "O 58%, Mg 40%", "motion": "stretches Mg–O"}, {"frequency_cm-1": 406, "symmetry": "Au (∥ b)", "relative_intensity": 83, "raman_active": false, "kinetic_energy": "Mg 60%, O 40%", "motion": "stretches Mg–O"}, {"frequency_cm-1": 406, "symmetry": "Bg", "relative_intensity": null, "raman_active": true, "kinetic_energy": "O 95%", "motion": "stretches Mg–O"}, {"frequency_cm-1": 411, "symmetry": "Bu (⊥ b)", "relative_intensity": 73, "raman_active": false, "kinetic_energy": "Mg 57%, O 42%", "motion": "stretches Mg–O"}, {"frequency_cm-1": 416, "symmetry": "Au (∥ b)", "relative_intensity": 14, "raman_active": false, "kinetic_energy": "O 92%", "motion": "stretches Mg–O"}, {"frequency_cm-1": 421, "symmetry": "Ag", "relative_intensity": null, "raman_active": true, "kinetic_energy": "Mg 55%, O 45%"}, {"frequency_cm-1": 427, "symmetry": "Ag", "relative_intensity": null, "raman_active": true, "kinetic_energy": "O 53%, Mg 47%"}, {"frequency_cm-1": 438, "symmetry": "Bg", "relative_intensity": null, "raman_active": true, "kinetic_energy": "Mg 97%"}, {"frequency_cm-1": 467, "symmetry": "Bu (⊥ b)", "relative_intensity": 0, "raman_active": false, "kinetic_energy": "O 95%", "motion": "stretches Mg–O"}, {"frequency_cm-1": 482, "symmetry": "Bg", "relative_intensity": null, "raman_active": true, "kinetic_energy": "O 98%", "motion": "stretches Mg–O"}, {"frequency_cm-1": 496, "symmetry": "Bu (⊥ b)", "relative_intensity": 0, "raman_active": false, "kinetic_energy": "O 89%", "motion": "stretches Mg–O"}, {"frequency_cm-1": 504, "symmetry": "Bg", "relative_intensity": null, "raman_active": true, "kinetic_energy": "O 98%", "motion": "stretches Mg–O"}, {"frequency_cm-1": 514, "symmetry": "Au (∥ b)", "relative_intensity": 0, "raman_active": false, "kinetic_energy": "O 100%"}, {"frequency_cm-1": 520, "symmetry": "Ag", "relative_intensity": null, "raman_active": true, "kinetic_energy": "O 99%"}, {"frequency_cm-1": 523, "symmetry": "Bu (⊥ b)", "relative_intensity": 1, "raman_active": false, "kinetic_energy": "Mg 84%"}, {"frequency_cm-1": 530, "symmetry": "Au (∥ b)", "relative_intensity": 0, "raman_active": false, "kinetic_energy": "O 100%", "motion": "stretches Mg–O"}, {"frequency_cm-1": 535, "symmetry": "Ag", "relative_intensity": null, "raman_active": true, "kinetic_energy": "O 99%", "motion": "stretches Mg–O"}, {"frequency_cm-1": 579, "symmetry": "Ag", "relative_intensity": null, "raman_active": true, "kinetic_energy": "O 100%"}]}, "ground_state": {"method": "r²SCAN+U", "program": "dft", "energy_above_hull_meV_per_atom": 4, "magnetic_order": "antiferromagnetic"}, "notes_on_the_results": {"notes": ["The field's k-mesh was a little too coarse. So HSE06's response is corrected by half of the change that PBEsol+U shows from that mesh to a converged one, since HSE06's electronic permittivity changed by about that share in our tests. Uncorrected, the mean electronic permittivity is 3.22. In our tests HSE06's electronic permittivity was 5% below the measured one in MnO, and 7 to 25% below PBEsol+U's in four oxides.", "The second strongest line, at 406 cm⁻¹, is 83% as strong as the strongest, so a small error could make them change places.", "The Born charges, as means over directions and each element's atoms, are 2.03 for Mg, 1.83 for Ni and −1.99 for O."]}, "run_times": {"this_property": ["r²SCAN+U finite-difference Γ-point phonons with their ground state (24 atoms, 45 k-points, spin-polarised): 21 min on 16 vCPUs (AMD EPYC).", "r²SCAN+U single point with Berry-phase polarisation, 21 runs (24 atoms, 75 k-points, spin-polarised): 46 s to 3.8 min each on 16 vCPUs, summing to 37 min.", "HSE06 single point (24 atoms, 12 k-points, spin-polarised): 16 s on 16 vCPUs (AMD EPYC).", "HSE06 DFPT permittivity and Born charges with their ground state (24 atoms, 12 k-points, spin-polarised): 15 min on 16 vCPUs (AMD EPYC).", "PBEsol+U single point (24 atoms, 45 k-points, spin-polarised): 13 s on 4 vCPUs (AMD EPYC).", "PBEsol+U single point (24 atoms, 245 k-points, spin-polarised): 13 s on 16 vCPUs (AMD EPYC).", "PBEsol+U single point with band energies, 3 runs (24 atoms, 245 k-points, spin-polarised): from 17 s (bands at 74 k-points) to 22 s (bands at 80 k-points) on 16 vCPUs (AMD EPYC), summing to 57 s.", "PBEsol+U DFPT permittivity and Born charges with their ground state, 2 runs (24 atoms, spin-polarised): 57 s (12 k-points) and 3.2 min (45 k-points, 96-point k-mesh for the field's response in a reduced basis) on 16 vCPUs (AMD EPYC).", "Together these used 21 vCPU-hours."]}}